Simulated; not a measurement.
{"formula": "Nb6CS2", "space_group": "P2_1/c", "property": "electric field gradients and quadrupole couplings", "method": {"name": "r²SCAN", "program": "dft", "known_error": "In our tests on 74 crystals, 83 quadrupole couplings of various elements lay typically 10% from the measured ones, and within 25% four times in five, though small ones can be far off."}, "notes": ["The gradients are for atoms at rest. Vzz is the tensor's principal value of largest size. A coupling is the size of eQVzz/h, for the isotope's tabulated quadrupole moment Q (Stone, IAEA, INDC(NDS)-0833, 2021). A site's number counts its element's sites in the structure's order."], "caution": "Some of these results are doubtful; see the notes after them.", "structure": {"cell": {"a": 5.585, "b": 6.059, "c": 9.627, "beta": 122.1}, "sites": [["Nb", "4e", 0.0838, 0.034, 0.2495], ["Nb", "4e", 0.2274, 0.685, 0.0707], ["Nb", "4e", 0.3903, 0.1863, 0.0576], ["C", "2a", 0, 0, 0], ["S", "4e", 0.3274, 0.1203, 0.7643]], "relaxed_in": "r²SCAN", "starting_structure": "a calculated one from the Alexandria database"}, "values": {"sites": {"Nb1": {"Vzz_1e21_V_per_m2": -9.31, "asymmetry": 0.82, "Vzz_axis": "towards a neighbouring C", "isotope": "93Nb", "quadrupole_coupling_size_MHz": 72.1, "highest_NQR_line_MHz": 11.3}, "Nb2": {"Vzz_1e21_V_per_m2": 7.09, "asymmetry": 0.55, "Vzz_axis": "at 69° to its shortest bond (to C)", "isotope": "93Nb", "quadrupole_coupling_size_MHz": 54.9, "highest_NQR_line_MHz": 8.92}, "Nb3": {"Vzz_1e21_V_per_m2": 4.86, "asymmetry": 0.41, "Vzz_axis": "at 83° to its shortest bond (to C)", "isotope": "93Nb", "quadrupole_coupling_size_MHz": 37.6, "highest_NQR_line_MHz": 6.19}, "C": {"Vzz_1e21_V_per_m2": 0.64, "asymmetry": 0.28}, "S": {"Vzz_1e21_V_per_m2": 2.17, "asymmetry": 0.16, "isotope": "33S", "quadrupole_coupling_size_MHz": 3.65, "highest_NQR_line_MHz": 1.83}}}, "ground_state": {"method": "r²SCAN", "program": "dft", "energy_above_hull_meV_per_atom": 111, "magnetic_order": "none"}, "notes_on_the_results": {"notes": ["By Löwdin's projections, Nb1's d orbitals hold 4.31 electrons, and dxy + dx²−y² − (dxz + dyz)/2 − dz² is −0.03, with z along the axis of Vzz; Nb2's d orbitals hold 4.33 electrons, and dxy + dx²−y² − (dxz + dyz)/2 − dz² is +0.06, with z along the axis of Vzz; Nb3's d orbitals hold 4.35 electrons, and dxy + dx²−y² − (dxz + dyz)/2 − dz² is −0.05, with z along the axis of Vzz. These counts move charge from anions to cations, so they compare only between sites with like neighbours, and to about 0.03 electron. A positive imbalance makes Vzz more positive, but uneven p orbitals, which aren't counted, often outweigh it.", "At C and S, a coarser mesh of k-points may change the gradient by up to a quarter, or by 0.04 × 10²¹ V/m² where it is small.", "Where the asymmetry is near 1, Vzz's sign and axis say little."]}, "run_times": {"this_property": ["r²SCAN single point with electric field gradients, 2 runs (18 atoms): 9 s (336 k-points) and 45 s (672 k-points) on 16 vCPUs.", "r²SCAN single point (18 atoms, 336 k-points): 24 s on 16 vCPUs (Intel Xeon).", "Together these used 21 vCPU-minutes."]}}